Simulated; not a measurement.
{"formula": "Cs2TaCl6", "space_group": "Fm-3m", "property": "magnetic ordering temperature, exchange couplings and magnons", "method": {"name": "r²SCAN+rVV10 fit to collinear orders' energies, with a classical Monte Carlo", "program": "The DFT code and UppASD 6.0.2", "known_error": "On insulators in our tests, it came within a quarter of the measured ordering temperature for 8 of 17, and was mostly too high."}, "notes": ["Those differ slightly, which adds to the error of any difference between the runs, and can by itself fail a check.", "The couplings are from the energies of collinear orders, with the relaxed crystal held. 8 runs were made, in cells of up to 36 atoms. The k-meshes have 16 to 36 points. The order's distortion, which is averaged out of the structure, is left out of these runs too. It lowers the calculated order, so the model can understate that order's stability and its ordering temperature.", "The Curie–Weiss temperature is much rougher than an ordering temperature, and can have the wrong sign where couplings compete.", "With the same couplings, quantum spins S would have mean-field and Curie–Weiss temperatures (S + 1)/S times as large as these classical ones.", "The values leave out spin–orbit coupling.", "The remaining notes are on the crystal's structure and ground state.", "Without a U, the gap in r²SCAN+rVV10 of a compound with moments on an open d shell can be several times too narrow.", "The magnetic orders were compared without spin–orbit coupling, which is strong on Ta, and can change which is lowest.", "r²SCAN+rVV10 can choose the wrong magnetic order, or give one to a crystal that really has none."], "caution": "Some of these results are doubtful; see the notes after them.", "values": {"curie_temperature_K": null}, "structure": {"cell": {"a": 10.217}, "sites": [["Cs", "8c", 0.25, 0.25, 0.25], ["Ta", "4a", 0, 0, 0], ["Cl", "24e", 0.2365, 0, 0]], "relaxed_in": "r²SCAN+rVV10", "starting_structure": "a measured one from the Crystallography Open Database"}, "ground_state": {"method": "r²SCAN+rVV10", "program": "dft", "energy_above_hull_meV_per_atom": 0, "magnetic_order": "ferromagnetic"}, "notes_on_the_results": {"notes": ["The fit is too poor for any of the figures below to be given as a value. Such a misfit comes from couplings of more than two spins, from orbitals that are filled differently in different orders, or from longer couplings than could be fitted.", "They are fitted to E = −Σ J e·e over pairs of unit vectors, so a positive J favours parallel spins. There is 1 coupling, out to 7.2 Å, which takes in those of longer bonds. The fit misses the energies by 42 meV per spin, where those energies span 94 meV per spin. The spins are Ta 1.0 μB, by the orders' net moments.", "The chief couplings in meV, each with the first atom's number of such neighbours: Ta–Ta +5.58 (12 at 7.22 Å).", "All of one atom's couplings add up to: Ta +66.9 meV.", "In the model this order is stable against every small turn, so no spiral, canting or other order lies lower.", "In a classical Monte Carlo (UppASD) it orders at 207 K, against 259 K in mean field. The Curie–Weiss temperature is +259 K.", "Magnons, by UppASD's linear spin-wave theory without anisotropy: their band is 178 meV wide, and the stiffness D of ħω = Dq² is 1160 meV Å². That is an exchange stiffness A of 1.7 pJ/m.", "The remaining notes are on the crystal's structure and ground state.", "A distortion to a lower symmetry strains the crystal by up to 0.8% and shifts atoms by up to 0.03 Å, which is averaged out in the structure that is given."]}, "run_times": {"this_property": ["r²SCAN+rVV10 single point, 3 runs (18 atoms, spin-polarised): from 13 s to 23 s (both of those: 36 k-points) on 4 vCPUs (AMD EPYC), summing to 54 s.", "r²SCAN+rVV10 single point, 3 runs (36 atoms, 16 k-points, spin-polarised): 15 to 22 s each on 16 vCPUs (AMD EPYC), summing to 54 s.", "r²SCAN+rVV10 single point (18 atoms, 32 k-points, spin-polarised): 59 s on 4 vCPUs (AMD EPYC).", "r²SCAN+rVV10 single point (36 atoms, 16 k-points, spin-polarised): 45 s on 16 vCPUs (AMD EPYC).", "UppASD, classical Heisenberg Monte Carlo temperature scan with the model's ground state and spin waves (1 spin and 6 couplings per cell, supercells of some thousands of spins): 28 s on 16 vCPUs (AMD EPYC).", "Together these used 41 vCPU-minutes."]}}